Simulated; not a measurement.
{"formula": "SrCaNF", "space_group": "R3m", "property": "point defect", "of": {"defect": "Ca on Sr's site"}, "method": {"name": "r²SCAN supercell at one k-point, searched from several starting structures in PBEsol, corrected for its size, and set against HSE06's band edges", "program": "VASP 6.6.1, with our DFT code for the band edges and the permittivity, and pydefect 0.10.1 for the correction"}, "notes": ["Charges from +2 to −2 were calculated, in a supercell of 48 atoms whose images lie 9.6 Å apart. There, at one mean-value k-point, away from Γ, VASP relaxed 16 defect structures with PBEsol, and then, with r²SCAN, the best at each charge that the defect held. A relaxation stops, often at its first step in the second functional, once it is predicted to gain under 4 meV more in the first or 8 meV in the second, and that gain is counted. One that runs out of steps may have up to 50 meV left. The size correction (after Kumagai and Oba) uses a static permittivity of 12 to 22 by axis.", "F₂ and N₂ are taken as no richer than at 1000 K and 1 bar, and all else is at 0 K.", "An electron that might trap itself beside it wasn't sought. Only the nearest neighbours are listed, so longer bonds may be left out. HSE06 often makes so wide a gap too narrow, by a few tenths of an eV or, in the widest, by over 2 eV, so levels may lie further from one edge or both than is given, and one just inside the true gap may be missed. The edges' error also passes into the formation energies of charged states, and of those with a shallow or localised carrier.", "The remaining notes are on the crystal's structure and ground state.", "The gap in r²SCAN is typically 20 to 30% too narrow, by our tests."], "caution": "Some of these results are doubtful; see the notes after them.", "values": {"host_band_gap_eV": 2.85, "stable_charges": [0], "transition_levels": [], "formation_energy_with_fermi_level_at_valence_band_top_eV": {"0": 0.0, "-1": 2.99, "-2": 6.14}, "formation_energy_with_fermi_level_in_mid_gap_eV": 0.0, "growth_for_these_energies": {"favours_the_defect": "most", "chemical_potentials_from_elements_at_0_K_eV": {"Ca": -0.63, "Sr": -0.24}, "in_equilibrium_with": ["the phases into which the crystal would decompose, in its place", "solid Ca₂NF from the Materials Project", "solid Sr₂NF (structure by analogy)"]}}, "structure": {"cell": {"a": 3.644, "c": 17.791}, "sites": [["Sr", "3a", 0, 0, 0], ["Ca", "3a", 0, 0, 0.4805], ["N", "3a", 0, 0, 0.7462], ["F", "3a", 0, 0, 0.2378]], "relaxed_in": "r²SCAN", "starting_structure": "a calculated one from the Open Quantum Materials Database"}, "ground_state": {"method": "r²SCAN", "program": "our DFT code", "energy_above_hull_meV_per_atom": 21, "magnetic_order": "none"}, "notes_on_the_results": {"notes": ["Aligned by the mean electrostatic potential, HSE06's valence-band top lies 0.52 eV below r²SCAN's, and its conduction-band bottom 0.12 eV above r²SCAN's, whose gap is 2.21 eV with the supercell's settings. Unless it is said below, a deep level stays put while those edges move, so its depth changes by that edge's shift.", "No negative state was found to be stable in the gap (though the crossing (0/−1) lies only 0.14 eV inside the conduction band).", "At a charge of 0, it has 3 N at 2.42 Å and 3 F at 2.68 Å, where Sr had 3 N at 2.54 Å and 3 F at 2.70 Å. At a charge of +1 the defect has the localised hole. 55% of its orbital is on one N, with 14% in all on two more N nearby. The first N's 3 bonds to Ca, of 2.43 Å, lengthen by 0.07 Å, and its 3 bonds to Sr, of 2.53 Å, lengthen by 0.05 Å.", "At a charge of −2 it or the atoms near it can rearrange, but the best such structure that was found misses being stable by 0.45 eV where it comes nearest: it has 3 N at 2.38 Å, where Sr had 3 N at 2.54 Å and 3 F at 2.70 Å (of which 3 F are now 3.44 to 3.55 Å away), and lies 0.4 Å off the site, and 3 F atoms have moved 0.7 to 0.8 Å away from the defect's site.", "These energies put the crystal 21 meV per atom above its competing phases of other formulas, which is within the functional's error, so it is taken as level with them, which narrows the chemical potentials' range or fixes them.", "The following capture's numbers are only for information, and aren't settled, since the energy of one of its two charges isn't. At a charge of +1 the defect can capture an electron from the conduction-band bottom, which frees 2.31 eV. The atoms then move, by 1.5 amu^½ Å in mass-weighted distance, and give 0.57 eV to phonons, so the emission peaks at 1.75 eV. Of that relaxation, 0.31 eV is the correction for the cell's size, mostly for the ions' polarisation beyond it. The motion and its forces are only those within the cell. By the forces that set off that motion, the phonons' mean energy is 43 meV, and so the Huang–Rhys factor is 13. That makes the band 0.37 eV wide at half its height in the cold, and 0.45 eV at 300 K. The two states' parabolas cross 1.3 eV up, which is the classical barrier to capture without light. Any error in HSE06's gap passes into these energies.", "A hole traps itself beside it by 0.54 eV, and in the perfect crystal by 0.49 eV, so the defect hardly binds it, and the energy and levels at a charge of +1 aren't counted.", "These numbers aren't settled, and are only for information. With the Fermi level at the valence-band top, the formation energy came out at −0.54 eV at a charge of +1. A localised carrier's energy is from an orbital of the distorted cell without it, and moves with its band edge from r²SCAN to HSE06. Counted from the valence-band top, the runs put the level (+1/0) at 0.54 eV."], "on_the_method": {"known_error": "This sort of defect wasn't checked systematically, but donors' levels deeper than 0.1 eV were 0.4 eV from measured ones on average, and anion vacancies' 0.6 eV; formation energies were 0.5 eV off for Schottky and Frenkel pairs, nearly all in halides, and a like calculation of neutral oxygen vacancies was 0.8 eV off."}}, "run_times": {"this_property": ["Our DFT code, r²SCAN single point (4 atoms, 196 k-points): 6 s on 4 vCPUs (Intel Xeon).", "Our DFT code, HSE06 single point with band energies (4 atoms, 196 k-points, bands at 2 k-points): 16 s on 16 vCPUs (AMD EPYC).", "Our DFT code, r²SCAN single point with band energies (4 atoms, 256 k-points, bands at 4 k-points): 6 s on 4 vCPUs (Intel Xeon).", "Our DFT code, r²SCAN DFPT Γ-point phonons, permittivity and Born charges with their ground state (4 atoms, 242 k-points, further k-points of its own for the field's response): 27 s on 4 vCPUs (Intel Xeon).", "pydefect, finite-size charge corrections, 21 runs: 1 to 6 s each on 4 vCPUs, summing to 40 s.", "Its runs, timed or not, include those on the perfect crystal, and any on an element, but not those behind its hull of competing phases."]}}